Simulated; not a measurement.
{"formula": "SrAg2Ge2", "space_group": "I4/mmm", "property": "Seebeck coefficient against doping and temperature", "of": {"carriers": "electrons"}, "method": {"name": "Boltzmann equation at a constant relaxation time, on HSE06's bands with spin–orbit coupling, as our own script fitted them to its levels and r²SCAN's", "program": "The DFT code and BoltzTraP2 26.3.1", "known_error": "In our tests on five undoped semimetals at 300 K, it had the wrong sign in two, and missed the measured coefficients by 8 to 79 μV/K, while it gave another, Fe₂VAl, a false gap of about 1 eV. In later tests with the DFT code on ScAs and WSi₂, whose bands overlap by over 1 eV, it had the right signs, and missed their small coefficients by up to 7 μV/K. Our only test on a doped crystal whose bands overlap by over 0.1 eV in r²SCAN was Cu₃SbSe₄, which is really a semiconductor, and there it missed measured coefficients by up to 370 μV/K."}, "notes": ["Each mass is that of one parabolic band with as many electrons and the same conductivity or Seebeck coefficient. Those are of the electrons alone, and count the undoped crystal's own among them.", "The values without an axis are for grains of all orientations side by side.", "While one sign of carrier conducts, the coefficient depends on how the relaxation time changes with energy, and not on its length. The second set of values has scattering in proportion to the density of states, which in doped crystals missed measurements by more, nearly always falling short, and sometimes had the wrong sign. Among undoped semimetals it had the measured sign in CoSi, NbP, NbAs, TaAs and ScAs, but on r²SCAN's bands not in Fe₂VAl.", "Doping only moves the Fermi level in the static crystal's bands, which is crude at 10²¹ per cm³. Phonon drag and polarons are left out, and whether the crystal can be so doped or so heated isn't calculated."], "caution": "Some of these results are doubtful; see the notes after them.", "values": {"seebeck_coefficient_microvolt_per_K": null}, "structure": {"cell": {"a": 4.469, "c": 10.766}, "sites": [["Sr", "2a", 0, 0, 0], ["Ag", "4d", 0, 0.5, 0.25], ["Ge", "4e", 0, 0, 0.3861]], "relaxed_in": "r²SCAN", "starting_structure": "a measured one from the Crystallography Open Database"}, "ground_state": {"method": "r²SCAN", "program": "dft", "energy_above_hull_meV_per_atom": 0, "magnetic_order": "none"}, "notes_on_the_results": {"notes": ["The interpolation misses further points by about 13 meV, which is more than our check allows. So the figures are only a guide, and aren't counted as this crystal's values.", "The bands are r²SCAN's, corrected by a fit to HSE06's own levels at 54 k-points. Near the edges the fit misses a point that is left out of it by about 17 meV, on average.", "The bands have an overlap of 3.37 eV, against an overlap of 2.98 eV in r²SCAN with spin–orbit coupling. A narrow gap or an overlap can change much with the method, and these results with it.", "Within 0.3 eV of their bottom, the conduction bands have minima at the zone-boundary point k = (0.5, 0.5, 0.5) (2 valleys). Here k is in the reciprocal axes of the conventional cell. Valleys with a barrier of under 15 meV between them count as one.", "BoltzTraP2 interpolated the bands from 802 k-points that symmetry leaves distinct, and misses further points in and around the overlap by about 13 meV.", "If the real crystal has a gap, even HSE06 may leave it too narrow or closed, since the structure was relaxed without one, which can move the bonds that set it.", "The undoped crystal's own electrons and holes change the coefficient by 10 μV/K or more up to 10²¹ per cm³ at 300 K, up to 10²¹ at 600 K and up to 10²¹ at 900 K, and the second set's often at heavier doping and lower temperature too. Those values, of which some even have their sign reversed, hang on the overlap, and on giving electrons and holes the same relaxation time.", "The undoped values hang on the overlap, and the coefficient above all on the assumption that electrons and holes have the same relaxation time.", "No doping that was calculated gives the coefficient the carriers' own sign, so they have no power factor."]}, "run_times": {"this_property": ["r²SCAN+SOC single point with band energies, 10 runs (5 atoms, 512 k-points): from 8 s (bands at 12 k-points) to 26 s (bands at 131 k-points) on 16 vCPUs (AMD EPYC), summing to 2.5 min.", "Gaussian-process model of a hybrid's correction to the bands, 4 runs: 1 to 2 s each on 4 vCPUs (AMD EPYC), summing to 5 s.", "HSE06+SOC single point with band energies, 3 runs (5 atoms, 75 k-points, light settings): from 3.0 min (bands at 12 k-points) to 4.5 min (bands at 18 k-points) on 16 vCPUs (AMD EPYC), summing to 11 min.", "BoltzTraP2, band interpolation and Boltzmann transport (5 atoms, 8 bands, 802 irreducible k-points): 36 s on 4 vCPUs (AMD EPYC).", "BoltzTraP2, band interpolation and search for valleys (5 atoms, 8 bands, 802 irreducible k-points): 29 s on 4 vCPUs (AMD EPYC).", "Together these used 3.6 vCPU-hours."]}}